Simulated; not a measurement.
{"formula": "K3ReF8", "space_group": "P6_3mc", "property": "relaxed structure and formation energy", "method": {"name": "r²SCAN", "program": "dft", "known_error": "On oxides and halides in our tests, it missed measured formation enthalpies by 0.07 eV per atom and volumes by 1% on average. Its competing phases and elements may have used any of our builds. Put on one zero, their energies agreed within 0.13 meV per atom in nine of ten, but about one magnetic run in fifty ended in another state."}, "notes": ["A learned potential took the relaxation's first steps, and DFT finished it. No distortion of lower symmetry was looked for, except any that an order of spins or orbitals brings, so the crystal may be unstable against one.", "The values with spin–orbit coupling rest on a further run, with no atom moved and the spins started along c. All the others leave it out.", "The hull is built from a list of measured and predicted phases of these elements, in the same method. Most of those were relaxed by a learned potential and then loosely by DFT, which in a few left the potential's cell as it was.", "In our tests the cohesive energies of 22 transition metals missed by 0.4 eV per atom on average, and a compound carries its elements' errors in proportion.", "A label such as F1 counts that element's sites, in the structure's order.", "The formation energy is relative to bcc K, hcp Re and F₂ molecules.", "Our list of phases has no other structure of this formula, so none was compared.", "With spin–orbit coupling a gap in r²SCAN is usually too narrow, so it needn't be nearer the real one than the gap without.", "The magnetic orders were compared without spin–orbit coupling, which is strong on Re, and can change which is lowest.", "r²SCAN can choose the wrong magnetic order, or give one to a crystal that really has none."], "caution": "Some of these results are doubtful; see the notes after them.", "values": {"formation_energy_eV_per_atom": -2.784, "energy_above_hull_meV_per_atom": 13, "cohesive_energy_eV_per_atom": 4.21, "band_gap_eV": 2.28, "gap_is_direct": true, "least_direct_gap_eV": 2.28, "density_g_per_cm3": 4.1, "volume_Å3_per_atom": 15.39, "magnetic_order": "antiferromagnetic", "kind_of_order_is_decided_in_this_method": false, "net_moment_μB_per_formula_unit": 0.0, "formation_energy_with_spin_orbit_eV_per_atom": -2.779, "band_gap_with_spin_orbit_eV": 2.02, "dimensions_of_bonding": 3, "is_polar": true, "nearest_neighbours_Å": {"Re–F": 1.93, "K–F": 2.67}, "neighbours": {"K": "10 F (8 at 2.67 to 2.82 and 2 at 3.28 Å)", "Re": "7 F (3 at 1.93, 3 at 1.95 and 1 at 1.96 Å)", "F1": "6 K (3 at 2.68 and 3 at 2.74 Å)", "F2": "1 Re at 1.96 Å and 3 K at 2.67 Å", "F3": "1 Re at 1.93 Å and 3 K (1 at 2.78 and 2 at 2.82 Å)", "F4": "1 Re at 1.95 Å and 4 K (2 at 2.77 and 2 at 3.28 Å)"}, "shortest_distances_of_other_pairs_Å": {"K–K": 3.66, "K–Re": 3.87}, "lowest_mixture_of_other_formulas": [{"formula": "K2ReF7", "space_group": "P2_1/c", "share_of_atoms": 0.833, "formation_energy_eV_per_atom": -2.771, "structure_is_by_analogy": true}, {"formula": "KF", "space_group": "Fm-3m", "share_of_atoms": 0.167, "formation_energy_eV_per_atom": -2.929, "structure_is_from": "the Materials Project"}], "energy_above_that_mixture_meV_per_atom": 13}, "structure": {"cell": {"a": 7.921, "c": 6.797}, "sites": [["K", "6c", 0.1539, 0.8461, 0], ["Re", "2b", "1/3", "2/3", 0.4394], ["F", "2a", 0, 0, 0.2574], ["F", "2b", "1/3", "2/3", 0.1505], ["F", "6c", 0.2224, 0.7776, 0.6147], ["F", "6c", 0.4696, 0.5304, 0.3555]], "relaxed_in": "r²SCAN", "before_relaxation": {"source": "a calculated one from the Alexandria database", "space_group": "P6_3mc", "cell": {"a": 8.077, "c": 6.995}, "sites": [["K", "6c", 0.1541, 0.8459, 0], ["Re", "2b", "1/3", "2/3", 0.4437], ["F", "2a", 0, 0, 0.261], ["F", "2b", "1/3", "2/3", 0.1581], ["F", "6c", 0.223, 0.777, 0.6169], ["F", "6c", 0.4688, 0.5312, 0.3607]]}}, "notes_on_the_results": {"notes": ["The lowest orders that were compared lie within 1 meV per magnetic atom of each other, so in this method the crystal would order only below about 10 K, if at all, unless other pairs of spins couple more strongly.", "The relaxed crystal is itself among the listed phases, one from Alexandria.", "The magnetic order is undecided, since the lowest states are too close to rank with confidence.", "The gap depends on the order: in r²SCAN and on the same k-points, another state, with a net moment of 2.0 μB per formula unit, has a gap that is 0.13 eV narrower.", "The band gap is direct, at L. The valence bands are as high at M, to within 0.01 eV.", "Without a U, the gap in r²SCAN of a compound with moments on an open d shell can be several times too narrow."]}, "run_times": {"relaxation_and_ground_state": ["The learned potential PET-MAD, first guess at the structure, which DFT may not use (24 atoms): 13 s on 4 vCPUs (AMD EPYC).", "r²SCAN single point, 5 runs (24 atoms): from 13 s (36 k-points, light settings) to 32 s (36 k-points, spin-polarised) on 4 vCPUs (AMD EPYC), summing to 1.9 min.", "r²SCAN single point, 5 runs (spin-polarised): from 19 s (24 atoms, 150 k-points) to 44 s (48 atoms, 32 k-points, light settings) on 16 vCPUs (Intel Xeon), summing to 2.7 min.", "r²SCAN relaxation (24 atoms, 36 k-points, spin-polarised, 5 steps): 27 s on 16 vCPUs (Intel Xeon).", "r²SCAN single point with band energies, 3 runs (24 atoms, spin-polarised): from 17 s (3×3×3 k-mesh, bands at 9 k-points) to 65 s (150 k-points, bands at 48 k-points) on 16 vCPUs (Intel Xeon), summing to 2.2 min.", "r²SCAN+SOC single point with band energies, 2 runs (24 atoms, 3×3×3 k-mesh): 27 s (with a search for the band edges over many further k-points) and 46 s (bands at 9 k-points) on 16 vCPUs (Intel Xeon).", "Together these used 1.9 vCPU-hours."]}}